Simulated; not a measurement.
{"material": "amorphous C₃₁N₂₈Si₂₄H₁₇ at 2.138 g/cm³", "nominal_atomic_percent": {"C": 31.0, "H": 17.0, "N": 28.0, "Si": 24.0}, "how_its_cells_were_made": "Learned potentials (NEPs) cooled 6 melts of about 113 atoms (starting temperature 3700 to 4000 K) at 8.5 to 35 K/ps, at the stated density. Of several coolings of each, the amorphous one of lowest energy was annealed by the learned potential PET-MAD. The amorphous ones were 6 from NEP89. VASP, in r²SCAN+rVV10 without spin, then relaxed each glass's atoms at 0 K. Springs hindered gas molecules from forming while it was hot. The density is an input. So fast a quench leaves far more dangling bonds than a real film has, and the composition may really crystallise or unmix.", "cell": "Number 6 of 6. One cell's values scatter about the glass's.", "atoms_in_the_cell": {"C": 35, "H": 19, "N": 31, "Si": 27}, "structure": {"method": "A learned potential's quench, last relaxed in r²SCAN+rVV10 by our DFT code.", "cubic_cell_side_angstrom": 10.822, "positions_angstrom": {"C": [[3.3, 9.5, 4.64], [9.94, 8.77, 8.27], [9.55, 9.91, 8.17], [0.37, 1.95, 10.77], [0.82, 4.87, 4.84], [9.65, 0.82, 6.49], [0.81, 10.16, 4.35], [10.18, 2.22, 6.27], [1.03, 3.98, 5.83], [5.49, 7.22, 4.83], [2.02, 10.0, 5.18], [9.25, 0.48, 7.96], [6.29, 7.45, 3.77], [9.3, 3.21, 6.98], [7.98, 6.21, 1.95], [6.43, 3.39, 3.68], [0.74, 3.19, 0.46], [7.35, 5.96, 0.78], [1.72, 9.62, 9.13], [2.96, 2.75, 10.3], [10.34, 4.11, 0.9], [1.24, 1.09, 10.09], [1.96, 10.11, 6.57], [5.5, 1.4, 10.66], [0.36, 0.62, 4.33], [0.54, 2.58, 5.63], [1.97, 9.99, 7.8], [1.13, 10.45, 10.06], [5.35, 4.5, 0.31], [2.47, 1.61, 9.68], [1.23, 1.66, 4.76], [6.69, 4.74, 0.32], [2.13, 10.37, 2.03], [1.72, 4.22, 7.16], [2.16, 3.48, 0.39]], "H": [[9.84, 1.08, 8.66], [8.19, 0.69, 8.17], [10.45, 5.07, 0.4], [4.32, 9.37, 7.35], [8.37, 2.7, 7.27], [8.42, 7.21, 2.02], [9.74, 3.51, 7.94], [8.76, 0.63, 5.87], [1.18, 3.0, 2.82], [9.47, 3.61, 0.48], [8.81, 0.29, 0.43], [10.17, 0.88, 4.01], [7.3, 4.04, 10.57], [3.7, 8.69, 5.26], [10.38, 0.08, 6.2], [10.18, 1.6, 0.14], [2.49, 3.45, 7.25], [3.11, 1.02, 9.03], [1.04, 4.02, 8.0]], "N": [[1.22, 7.86, 0.45], [3.32, 7.68, 2.02], [1.83, 5.41, 2.25], [8.31, 8.64, 10.7], [2.27, 0.81, 2.26], [10.04, 4.37, 2.38], [7.49, 3.77, 3.43], [10.25, 9.53, 1.83], [3.69, 7.4, 9.85], [7.67, 7.83, 6.5], [1.36, 6.84, 8.38], [6.34, 9.94, 4.99], [2.61, 6.66, 5.74], [0.77, 7.52, 3.38], [4.85, 10.06, 2.64], [8.82, 5.67, 4.85], [4.41, 5.38, 0.99], [5.17, 3.26, 8.35], [5.67, 8.23, 0.63], [4.31, 5.99, 7.46], [6.99, 5.11, 7.04], [7.46, 9.86, 2.23], [4.66, 4.31, 5.58], [5.78, 0.37, 0.31], [10.68, 7.39, 5.96], [5.1, 8.73, 7.47], [3.54, 3.33, 3.04], [6.5, 7.04, 9.04], [4.36, 1.46, 4.49], [9.22, 6.05, 7.72], [8.99, 8.59, 4.14]], "Si": [[4.87, 10.63, 4.32], [7.09, 7.56, 10.63], [5.96, 9.71, 1.43], [8.64, 4.88, 6.46], [8.99, 7.4, 5.39], [1.99, 7.83, 9.69], [10.56, 8.95, 3.43], [7.56, 6.62, 7.76], [4.88, 7.38, 8.54], [4.25, 6.08, 5.54], [2.77, 1.77, 3.59], [8.73, 9.74, 1.01], [1.07, 6.71, 4.93], [0.73, 4.36, 3.12], [4.68, 3.15, 4.32], [1.69, 7.07, 1.97], [7.34, 9.02, 3.73], [3.37, 9.2, 2.81], [4.32, 7.16, 0.71], [0.85, 9.57, 0.84], [4.76, 3.14, 9.94], [3.1, 4.43, 1.69], [6.13, 8.53, 6.04], [5.4, 4.45, 7.25], [10.57, 7.19, 7.68], [2.44, 5.94, 7.34], [8.7, 5.1, 3.2]]}}, "density": {"method": "It's an input.", "g_per_cm3": 2.14}, "pressure": {"method": "The static pressure at that density, in r²SCAN+rVV10 by our DFT code.", "known_error": "It was within 1.5 GPa of VASP's in 19 films. It depends on the quench, and isn't a prediction of a deposited film's stress.", "gpa": -2.8}, "thermal_conductivity": {"method": "Calculated by the harmonic theory of Allen and Feldman, in r²SCAN+rVV10 without spin, by our plane-wave PAW DFT code. That relaxed the cell's atoms again at its volume, to 0.003 eV/Å, and found its force constants by perturbation theory, at 500 eV and the k-point (¼, ¼, ¼). They were interpolated to 4×4×4 wavevectors. The long-ranged forces of the Born charges are left out in this cell, where the filled and empty levels at that k-point, which may be a defect's, lie within 0.5 eV, and the levels there are smeared by 0.05 eV. A mode's diffusivity sums its couplings to the others by the heat flux, and we gave that sum's delta function a Gaussian's standard deviation of 1.9 meV, which is four spacings of the lower half of the modes. The modes have Bose–Einstein statistics, and the structure is frozen at every temperature. Anharmonicity, the long free paths of sound waves, any electrons' heat and a film's interfaces are left out.", "known_error": "It failed its check, and can read far too low. For 17 films of silicon nitride, silicon and carbon at room temperature, it gave a median 0.7 of the measured value, and 0.4 to 1.0 for eight in ten. It told them apart no better than one constant does. Hydrogenated silicon came out at a third of the measured value, and a bulk diamond-like carbon at under a tenth. Three carbon films read 0.8 to 1.5 at room temperature, and 0.4 to 0.9 at 100 K.", "at_300_k_w_per_m_k": 0.906, "along_x_y_and_z_at_300_k_w_per_m_k": [0.961, 0.901, 0.857], "by_temperature_w_per_m_k": {"100 K": 0.353, "150 K": 0.557, "200 K": 0.711, "250 K": 0.824, "300 K": 0.906, "400 K": 1.01, "500 K": 1.07, "600 K": 1.11}}, "run_times": ["r²SCAN+rVV10 relaxation, perturbation theory and Allen–Feldman sums in our DFT code (112 atoms): 584 s on 16 vCPUs (AMD EPYC)."]}